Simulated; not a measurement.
{"material": "amorphous SiO₂/largely crystalline HfO₂ with an oxide layer of 50% Ce and 50% Ga", "family": "dipole layers between amorphous silica and largely crystalline hafnia", "design": {"dopant": "Ce", "codopant": "Ga", "share": 50}, "added_cations_1e14_per_cm2": {"Ce": 3.63, "Ga": 3.63}, "method": "Learned potentials made this structure. NEP89 quenched the two films, and PET-MAD relaxed them, and then, with every mass set to 25 u, melted the middle of the stack at 5000 K, held it at 3200 K for 4.5 ps, cooled it to 1400 K in 9 ps and then to 100 K, and relaxed it. r²SCAN at 500 eV (PAW, Γ point, dipole correction) then relaxed it for up to 12 steps, towards 0.12 eV/Å. Atoms tagged 0 stayed where the potentials put them, and those tagged 2 moved as one body. The undoped stacks' and crystalline oxides' values were calculated beforehand in the DFT code, with the same PAW files. A threshold shift is the vacuum step of a blank, which is the same stack with a layer of HfO₂, less this stack's.", "check_against_measurements": "This method missed its check: for six elements, differences between mean shifts were 0.32 V off, where 0.25 was allowed and predicting no change gives 0.44. That supports a large change's direction, and not its size. The other quantities are unchecked. No measured shift was compared for Ce. No measured shift was compared for Ga.", "limits": "There is no silicon channel, gate metal or fixed charge, and the layer was put at the interface by hand. The potentials have no explicit long-range electrostatics. PET-MAD's energies favour large dipoles more than r²SCAN's do, so it probably exaggerates differences between layers. The slab's free faces can set its gap. The melt's height is fixed by an assumed volume for each oxide, which the added thickness mostly repeats.", "note": "This is one small glass. Its step scatters from glass to glass by 0.6 to 1.2 V, depending on the layer, so only the mean of many is a prediction. A state's shares are as the DFT code divides it among the atoms, and another division would give other shares.", "zero_of_the_shifts": "The blank only adds HfO₂ to HfO₂, which should shift nothing, yet its vacuum step lies 0.26 ± 0.05 V from that of the stack with no layer, for an unknown cause. So the zero of these shifts is unsure by about that much, and those from the blank were mostly more negative than the measured ones. This layer's mean shift is negative from the blank and positive from the stack with no layer, so the calculation doesn't show which way it moves a threshold.", "threshold_shift_of_all_cells_V": {"mean": -0.253, "standard_error": 0.059, "cells": 126, "mean_from_the_stack_with_no_layer": 0.024}, "r2SCAN": {"vacuum_step_hafnia_less_silica_eV": -0.824, "slab_gap_eV": 1.393, "highest_filled_state_shares": {"O": 0.95, "Si": 0.02, "Hf": 0.03, "Ga": 0.0, "Ce": 0.01}, "lowest_empty_state_shares": {"O": 0.04, "Si": 0.0, "Hf": 0.0, "Ga": 0.0, "Ce": 0.96}, "threshold_shift_V": -0.142, "largest_force_left_eV_per_angstrom": 0.109, "dopants": {"Ce": {"effective_coordination_number": 4.28, "oxygen_bond_angstrom": 2.186, "share_of_its_oxygens_on_Si": 0.37, "share_of_its_oxygens_on_Hf": 0.58}, "Ga": {"effective_coordination_number": 4.14, "oxygen_bond_angstrom": 1.876, "share_of_its_oxygens_on_Si": 0.43, "share_of_its_oxygens_on_Hf": 0.57}}, "Si_O_Si_bridges": 37, "oxygens_on_one_Si": 23, "O_O_bonds": 0}, "HSE06_on_that_structure": {"vacuum_step_hafnia_less_silica_eV": -0.875, "slab_gap_eV": 2.934}, "structure_from_the_learned_potentials": {"cell_angstrom": [10.5, 10.5, 29.0], "elements": "O Si Si Si O O O Si O O O O O O O Si O O Si Si O O Si O O Si O O Si O Si O Si O Si O O O Si O O O O O Si Si O O O Si O O O O Si O O Si O O O O O Si O Si O Si Si Si O O O O Hf O O O Hf Hf O Hf O Hf Hf O O Hf O O O O Hf O O O O Hf Hf O O O Hf O O Hf O O O O Hf O Hf Hf O O Hf Hf Hf O O O O O O O O O Hf O O Hf Hf Hf Hf O O O O Hf O O O O O Ga Ce O O O O O Ga O O Ga Ce O O O O Ce Ga O O Ce", "tags": "0001010110010101001110110111000101111000000100001001010101111010110001011212121111122222121211121222222211212221121212112122121111212212112221111111111111111111111111", "positions_angstrom": [[7.743, 0.365, 5.659], [9.655, 6.299, 8.278], [7.18, 1.645, 6.534], [8.535, 6.202, 10.986], [1.966, 5.513, 5.861], [2.611, 4.003, 9.701], [10.245, 7.582, 7.493], [2.119, 9.131, 10.402], [9.734, 0.309, 10.319], [6.762, 8.245, 5.465], [7.498, 1.3, 8.112], [0.628, 2.622, 10.867], [8.402, 5.485, 7.627], [8.366, 1.379, 12.165], [0.429, 5.288, 8.2], [3.383, 6.948, 16.717], [3.124, 0.401, 6.886], [3.268, 7.054, 7.624], [2.097, 4.218, 15.361], [1.768, 3.822, 11.051], [5.829, 2.18, 14.471], [9.973, 4.476, 5.908], [5.514, 6.298, 11.258], [10.092, 8.941, 14.841], [5.882, 6.712, 7.452], [0.707, 6.751, 11.954], [7.223, 7.686, 14.831], [7.259, 10.277, 10.243], [1.796, 0.036, 7.756], [5.55, 1.588, 6.335], [4.544, 6.226, 8.21], [1.126, 7.902, 10.848], [3.195, 3.532, 8.302], [9.196, 6.885, 9.679], [1.428, 1.108, 18.544], [2.367, 9.833, 14.854], [0.574, 1.144, 13.708], [1.057, 1.199, 8.65], [6.973, 10.341, 8.661], [4.412, 6.795, 5.325], [4.245, 4.676, 7.828], [9.366, 8.758, 5.473], [4.045, 2.17, 8.411], [4.929, 7.081, 12.602], [7.913, 9.271, 6.054], [8.308, 4.665, 6.23], [7.144, 5.593, 5.426], [2.264, 9.379, 8.801], [4.764, 6.504, 9.815], [2.872, 6.86, 6.046], [5.365, 10.351, 8.303], [3.509, 8.883, 11.17], [7.734, 9.245, 7.702], [1.658, 0.094, 11.009], [6.051, 6.814, 5.84], [2.812, 3.332, 12.136], [7.751, 3.126, 6.204], [8.493, 10.489, 11.342], [5.651, 4.943, 14.297], [1.076, 0.124, 19.804], [1.351, 7.19, 13.388], [1.903, 3.441, 7.29], [5.467, 4.707, 11.594], [0.908, 4.65, 6.767], [1.15, 5.269, 11.432], [5.866, 0.554, 14.761], [0.64, 10.018, 6.784], [0.274, 8.526, 6.293], [4.538, 0.976, 7.453], [0.641, 1.109, 10.238], [1.712, 7.989, 5.655], [8.518, 9.279, 12.381], [6.901, 9.431, 17.867], [2.153, 5.771, 21.853], [8.387, 0.327, 17.334], [10.126, 2.276, 21.647], [0.163, 2.089, 18.295], [2.154, 9.271, 21.856], [4.595, 2.177, 19.468], [2.114, 4.229, 18.513], [3.364, 3.624, 14.626], [10.108, 5.818, 19.554], [0.814, 5.672, 18.074], [3.62, 9.27, 23.254], [6.284, 0.527, 22.152], [7.399, 2.278, 21.854], [4.871, 5.776, 21.67], [6.284, 7.525, 22.152], [5.524, 2.161, 11.868], [4.914, 0.524, 23.626], [8.023, 3.663, 13.256], [7.73, 4.027, 23.67], [5.426, 9.366, 19.26], [7.891, 2.031, 18.235], [8.94, 0.314, 19.528], [7.396, 9.276, 21.857], [3.99, 0.139, 18.607], [3.619, 2.27, 23.254], [8.876, 2.275, 23.234], [10.169, 7.525, 23.601], [7.728, 0.528, 23.669], [10.125, 5.774, 21.647], [3.618, 5.77, 23.252], [4.871, 9.276, 21.671], [0.769, 7.545, 20.065], [0.668, 7.199, 15.366], [2.471, 7.52, 23.67], [8.798, 7.38, 19.228], [2.472, 4.02, 23.67], [4.915, 7.522, 23.627], [1.04, 0.52, 22.135], [5.333, 2.886, 17.817], [10.046, 9.1, 19.513], [1.04, 4.02, 22.132], [2.586, 2.142, 18.979], [2.471, 0.52, 23.675], [7.071, 3.844, 17.943], [8.876, 5.774, 23.234], [9.354, 2.386, 19.667], [3.674, 4.162, 19.808], [10.17, 4.022, 23.603], [6.44, 5.812, 17.901], [10.167, 0.525, 23.602], [4.915, 4.024, 23.628], [5.986, 0.645, 20.064], [4.872, 2.277, 21.671], [4.295, 7.428, 15.349], [9.587, 9.221, 17.534], [3.381, 9.807, 16.817], [0.707, 4.02, 20.07], [2.154, 2.269, 21.856], [5.039, 5.662, 19.474], [1.039, 7.521, 22.132], [8.875, 9.274, 23.234], [4.518, 3.489, 13.054], [7.398, 5.776, 21.855], [9.511, 6.588, 16.186], [8.72, 4.281, 19.195], [7.73, 7.525, 23.669], [6.284, 4.026, 22.153], [10.125, 9.275, 21.647], [2.323, 5.845, 15.695], [7.402, 0.022, 15.16], [6.171, 4.029, 20.002], [7.056, 6.812, 11.217], [8.296, 9.089, 14.167], [9.776, 2.582, 14.113], [1.62, 0.288, 17.149], [4.25, 8.198, 17.744], [2.054, 7.998, 16.676], [8.4, 4.623, 10.671], [4.89, 0.228, 15.996], [6.916, 3.712, 14.721], [7.94, 3.839, 16.148], [0.682, 4.207, 14.546], [0.608, 0.031, 15.227], [7.188, 2.965, 11.161], [5.819, 7.503, 20.025], [9.674, 1.071, 15.925], [3.61, 5.781, 17.88], [1.988, 3.413, 16.74], [7.893, 7.415, 17.197], [5.713, 6.759, 14.317], [5.301, 10.168, 13.511], [9.586, 6.605, 12.167], [3.566, 8.956, 13.269]]}, "structure_after_r2SCAN": {"cell_angstrom": [10.5, 10.5, 29.0], "elements": "O Si Si Si O O O Si O O O O O O O Si O O Si Si O O Si O O Si O O Si O Si O Si O Si O O O Si O O O O O Si Si O O O Si O O O O Si O O Si O O O O O Si O Si O Si Si Si O O O O Hf O O O Hf Hf O Hf O Hf Hf O O Hf O O O O Hf O O O O Hf Hf O O O Hf O O Hf O O O O Hf O Hf Hf O O Hf Hf Hf O O O O O O O O O Hf O O Hf Hf Hf Hf O O O O Hf O O O O O Ga Ce O O O O O Ga O O Ga Ce O O O O Ce Ga O O Ce", "tags": "0001010110010101001110110111000101111000000100001001010101111010110001011212121111122222121211121222222211212221121212112122121111212212112221111111111111111111111111", "positions_angstrom": [[7.743, 0.365, 5.659], [9.655, 6.299, 8.278], [7.18, 1.645, 6.534], [8.537, 6.129, 10.977], [1.966, 5.513, 5.861], [2.583, 4.034, 9.666], [10.245, 7.582, 7.493], [2.072, 9.11, 10.394], [9.681, 0.304, 10.286], [6.762, 8.245, 5.465], [7.498, 1.3, 8.112], [0.557, 2.61, 10.791], [8.402, 5.485, 7.627], [8.354, 1.25, 12.231], [0.429, 5.288, 8.2], [3.35, 6.739, 16.614], [3.124, 0.401, 6.886], [3.268, 7.054, 7.624], [2.094, 4.038, 15.224], [1.7, 3.79, 10.975], [5.804, 1.924, 14.343], [9.973, 4.476, 5.908], [5.514, 6.172, 11.226], [10.086, 8.633, 14.742], [5.882, 6.712, 7.452], [0.689, 6.705, 11.91], [7.205, 7.44, 14.689], [7.237, 10.251, 10.241], [1.796, 0.036, 7.756], [5.55, 1.588, 6.335], [4.544, 6.226, 8.21], [1.068, 7.882, 10.822], [3.195, 3.532, 8.302], [9.18, 6.864, 9.684], [1.34, 0.859, 18.372], [2.312, 9.688, 14.695], [0.56, 1.192, 13.845], [1.057, 1.199, 8.65], [6.973, 10.341, 8.661], [4.412, 6.795, 5.325], [4.245, 4.676, 7.828], [9.366, 8.758, 5.473], [4.045, 2.17, 8.411], [4.869, 6.896, 12.563], [7.913, 9.271, 6.054], [8.308, 4.665, 6.23], [7.144, 5.593, 5.426], [2.264, 9.379, 8.801], [4.766, 6.462, 9.809], [2.872, 6.86, 6.046], [5.365, 10.351, 8.303], [3.451, 8.808, 11.156], [7.734, 9.245, 7.702], [1.599, 0.065, 11.002], [6.051, 6.814, 5.84], [2.76, 3.241, 12.013], [7.751, 3.126, 6.204], [8.481, 10.41, 11.338], [5.542, 4.719, 14.262], [1.028, -0.147, 19.619], [1.395, 7.057, 13.331], [1.903, 3.441, 7.29], [5.467, 4.579, 11.531], [0.908, 4.65, 6.767], [1.101, 5.232, 11.364], [5.842, 0.296, 14.61], [0.64, 10.018, 6.784], [0.274, 8.526, 6.293], [4.538, 0.976, 7.453], [0.598, 1.084, 10.216], [1.712, 7.989, 5.655], [8.544, 9.146, 12.302], [6.76, 9.151, 17.739], [2.108, 5.479, 21.648], [8.242, 0.04, 17.232], [10.081, 1.984, 21.442], [0.062, 1.826, 18.154], [2.109, 8.98, 21.651], [4.522, 1.898, 19.264], [2.071, 3.979, 18.322], [3.254, 3.287, 14.468], [10.067, 5.541, 19.331], [0.747, 5.41, 17.798], [3.575, 8.978, 23.049], [6.239, 0.235, 21.947], [7.354, 1.987, 21.649], [4.826, 5.485, 21.464], [6.239, 7.233, 21.947], [5.516, 2.051, 11.73], [4.87, 0.232, 23.421], [8.008, 3.571, 13.218], [7.685, 3.735, 23.465], [5.287, 9.084, 19.143], [7.755, 1.738, 18.144], [8.882, 0.024, 19.369], [7.352, 8.985, 21.652], [3.904, -0.09, 18.423], [3.574, 1.978, 23.049], [8.831, 1.984, 23.029], [10.124, 7.234, 23.396], [7.683, 0.236, 23.464], [10.08, 5.483, 21.442], [3.573, 5.479, 23.046], [4.826, 8.984, 21.466], [0.735, 7.258, 19.849], [0.619, 6.682, 15.257], [2.426, 7.228, 23.465], [8.745, 7.102, 19.078], [2.427, 3.729, 23.464], [4.87, 7.23, 23.422], [0.995, 0.229, 21.93], [5.259, 2.625, 17.614], [9.992, 8.807, 19.331], [0.994, 3.728, 21.927], [2.509, 1.898, 18.75], [2.426, 0.228, 23.47], [7.012, 3.562, 17.779], [8.831, 5.482, 23.029], [9.244, 2.098, 19.516], [3.629, 3.862, 19.634], [10.125, 3.73, 23.398], [6.35, 5.504, 17.674], [10.122, 0.233, 23.397], [4.87, 3.732, 23.423], [5.91, 0.361, 19.871], [4.827, 1.985, 21.466], [4.327, 7.296, 15.307], [9.441, 8.937, 17.376], [3.29, 9.567, 16.657], [0.693, 3.796, 19.858], [2.109, 1.977, 21.651], [4.986, 5.372, 19.3], [0.994, 7.23, 21.927], [8.83, 8.983, 23.029], [4.464, 3.305, 12.908], [7.353, 5.484, 21.65], [9.349, 6.314, 16.09], [8.675, 4.01, 18.99], [7.684, 7.233, 23.464], [6.239, 3.734, 21.948], [10.08, 8.983, 21.442], [2.499, 5.612, 15.55], [7.338, -0.268, 15.076], [6.137, 3.74, 19.794], [7.047, 6.702, 11.231], [8.321, 8.829, 14.074], [9.706, 2.535, 14.334], [1.511, 0.021, 16.985], [4.099, 7.969, 17.675], [1.978, 7.725, 16.464], [8.443, 4.558, 10.632], [4.797, -0.063, 15.781], [6.816, 3.477, 14.609], [7.95, 3.416, 15.981], [0.628, 4.43, 14.551], [0.517, -0.226, 15.134], [7.267, 2.861, 11.17], [5.78, 7.208, 19.817], [9.554, 0.79, 15.846], [3.538, 5.559, 17.78], [1.822, 3.172, 16.538], [7.771, 7.185, 17.069], [5.67, 6.542, 14.248], [5.338, 9.946, 13.318], [9.574, 6.542, 12.172], [3.564, 8.772, 13.242]]}, "run_times": ["melt and quench of 2 cells with the learned potential PET-MAD, 64 runs (166 atoms): 2,570 to 5,156 s each on 4 vCPUs (AMD EPYC, Intel Xeon).", "r²SCAN relaxation, 128 runs (166 atoms): 388 to 4,850 s each on 16 vCPUs (AMD EPYC, Intel Xeon).", "HSE06 single point, 4 runs (166 atoms): 879 to 1,239 s each on 16 vCPUs (AMD EPYC, Intel Xeon)."]}